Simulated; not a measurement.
{"series": "The Cu–Pt system (further candidates)", "what_changes": "the structure, and the share of Pt where the formulas differ", "about": "These values are gathered from the members' own records, and the series may have further members that aren't given here. A pair of members is compared in the methods that have both. The methods disagree on it if two put it in opposite orders, each by more than any stated margin, and it's otherwise too close to tell if one is within that margin. Signs are counted likewise. A percentage is null where the mean size is within the margin. Agreement between methods doesn't show that they're right.", "quantities": [{"quantity": "the mean ρλ at 295 K, in 1e-16 Ω m²", "methods_and_checks": ["Plane-wave PAW DFT in our DFT code, on perfect crystals, each at its functional's own 0 K lattice."], "members": [{"member": "PtCu3 (space group Pm-3m)", "r²SCAN": 8.81, "PBEsol": 8.64, "RPBE": 9.19, "r²SCAN with spin–orbit coupling": 8.89, "LAK": 8.79, "TASK": 8.71, "HSE06": 9.48, "r²SCAN in VASP": 8.54}, {"member": "PtCu (space group R-3m)", "r²SCAN": 8.27, "PBEsol": 8.17, "RPBE": 8.51, "r²SCAN with spin–orbit coupling": 8.94, "LAK": 8.29, "TASK": 8.29, "HSE06": 8.43}, {"member": "Pt7Cu (space group Fm-3m)", "note": "In HSE06 the program warned of a possible lower state, with a gap or unpaired spins, though true metals can get that warning too. A search of the primitive cell found one 2.6 meV an atom lower, with moments of up to 0.26 µB. All other HSE06 values here are of the higher state. In HSE06 the lower one's mean ρλ is 6.24e-16 Ω m², or 1.12 times the higher one's. Hybrids tend to overstate metals' magnetism, and no finer mesh was tried, so the real crystal may have no such state.", "r²SCAN": 5.04, "PBEsol": 4.86, "RPBE": 5.11, "r²SCAN with spin–orbit coupling": 5.89, "LAK": 5.12, "TASK": 5.04, "HSE06": 5.58}], "agreement": {"margin": 0.05, "all methods": {"on_each_member's_sign": {"agree": 3, "disagree": 0}, "on_each_pair's_order": {"agree": 2, "disagree": 0, "too_close_to_tell": 1}}, "PBEsol against r²SCAN": {"on_each_member's_sign": {"agree": 3, "disagree": 0}, "on_each_pair's_order": {"agree": 3, "disagree": 0}, "mean_difference": -0.15, "mean_absolute_difference_as_percent_of_the_mean_size": 2.0, "mean_absolute_difference_in_changes_between_members_as_percent_of_their_mean_size": 2.1}, "RPBE against r²SCAN": {"on_each_member's_sign": {"agree": 3, "disagree": 0}, "on_each_pair's_order": {"agree": 3, "disagree": 0}, "mean_difference": 0.23, "mean_absolute_difference_as_percent_of_the_mean_size": 3.1, "mean_absolute_difference_in_changes_between_members_as_percent_of_their_mean_size": 8.2}, "r²SCAN with spin–orbit coupling against r²SCAN": {"on_each_member's_sign": {"agree": 3, "disagree": 0}, "on_each_pair's_order": {"agree": 2, "disagree": 0, "too_close_to_tell": 1}, "mean_difference": 0.533, "mean_absolute_difference_as_percent_of_the_mean_size": 7.2, "mean_absolute_difference_in_changes_between_members_as_percent_of_their_mean_size": 20.4}, "LAK against r²SCAN": {"on_each_member's_sign": {"agree": 3, "disagree": 0}, "on_each_pair's_order": {"agree": 3, "disagree": 0}, "mean_difference": 0.0267, "mean_absolute_difference_as_percent_of_the_mean_size": 0.5, "mean_absolute_difference_in_changes_between_members_as_percent_of_their_mean_size": 2.7}, "TASK against r²SCAN": {"on_each_member's_sign": {"agree": 3, "disagree": 0}, "on_each_pair's_order": {"agree": 3, "disagree": 0}, "mean_difference": -0.0267, "mean_absolute_difference_as_percent_of_the_mean_size": 0.5, "mean_absolute_difference_in_changes_between_members_as_percent_of_their_mean_size": 3.2}, "HSE06 against r²SCAN": {"on_each_member's_sign": {"agree": 3, "disagree": 0}, "on_each_pair's_order": {"agree": 3, "disagree": 0}, "mean_difference": 0.457, "mean_absolute_difference_as_percent_of_the_mean_size": 6.2, "mean_absolute_difference_in_changes_between_members_as_percent_of_their_mean_size": 13.5}}}, {"quantity": "the bulk's mean phonon-limited resistivity at 295 K, in µΩ cm", "methods_and_checks": ["Plane-wave PAW DFT in our DFT code, on perfect crystals, each at its functional's own 0 K lattice. The linearised Boltzmann equation was solved with harmonic phonons and their couplings from density-functional perturbation theory. It leaves out thermal expansion, anharmonicity, defects, and scattering by other electrons or by spins. A mean resistivity is that of the mean conductivity. A mean free path is the Fermi surface's ρλ over the resistivity, unless it's weighted by the current. This method missed its lab check. At room temperature the main method differed from the measured phonon-limited resistivities of 10 compounds by a factor of 1.6 on average (7 too low). Studies of one compound can differ by 70%. It differed from 16 less certain values, most of which include defects' resistance, by a factor of 1.9 on average (15 too low)."], "members": [{"member": "PtCu3 (space group Pm-3m)", "r²SCAN": 3.14, "PBEsol": 3.33, "RPBE": 3.56, "r²SCAN with spin–orbit coupling": 4.05}, {"member": "PtCu (space group R-3m)", "r²SCAN": 3.31, "PBEsol": 3.16, "RPBE": 3.65, "r²SCAN with spin–orbit coupling": 4.14}, {"member": "Pt7Cu (space group Fm-3m)", "r²SCAN": 9.79, "PBEsol": 8.02, "RPBE": 10.2, "r²SCAN with spin–orbit coupling": 13.4}], "agreement": {"margin": 0.05, "all methods": {"on_each_member's_sign": {"agree": 3, "disagree": 0}, "on_each_pair's_order": {"agree": 2, "disagree": 1}}, "PBEsol against r²SCAN": {"on_each_member's_sign": {"agree": 3, "disagree": 0}, "on_each_pair's_order": {"agree": 2, "disagree": 1}, "mean_difference": -0.577, "mean_absolute_difference_as_percent_of_the_mean_size": 13.0, "mean_absolute_difference_in_changes_between_members_as_percent_of_their_mean_size": 29.5}, "RPBE against r²SCAN": {"on_each_member's_sign": {"agree": 3, "disagree": 0}, "on_each_pair's_order": {"agree": 3, "disagree": 0}, "mean_difference": 0.39, "mean_absolute_difference_as_percent_of_the_mean_size": 7.2, "mean_absolute_difference_in_changes_between_members_as_percent_of_their_mean_size": 1.2}, "r²SCAN with spin–orbit coupling against r²SCAN": {"on_each_member's_sign": {"agree": 3, "disagree": 0}, "on_each_pair's_order": {"agree": 3, "disagree": 0}, "mean_difference": 1.78, "mean_absolute_difference_as_percent_of_the_mean_size": 32.9, "mean_absolute_difference_in_changes_between_members_as_percent_of_their_mean_size": 41.8}}}, {"quantity": "the mean resistivity of a 10 nm square line with diffuse walls at 295 K, in µΩ cm", "methods_and_checks": ["Plane-wave PAW DFT in our DFT code, on perfect crystals, each at its functional's own 0 K lattice. Each film or square line is a flawless single crystal at 295 K, with the bulk's bands, and with walls that are assumed to scatter every electron diffusely. Grain boundaries, liners, surface states and confinement are left out, so the narrowest widths only show that model's limit. It's solved in the relaxation-time approximation, in which each state takes the transport time of the nearest patch of the Fermi surface in the bulk's full Boltzmann solution for scattering by phonons. A mean is over 192 evenly spread orientations, as for long grains in series. This model passed its lab check on elemental metals' films. With diffuse faces the main method differed from 16 measured rises in resistivity of thin single-crystal films, of 6 elemental metals and nearly all from one laboratory, by 39% on average (12 too low), where our limit for passing is 50%, and gave about half of the one magnet's. It differed from 12 less certain values by a factor of 1.5 on average. An earlier study of this model missed a stricter limit on more films. Lines are unchecked. No compound has a firm check."], "members": [{"member": "PtCu3 (space group Pm-3m)", "r²SCAN": 12.2, "PBEsol": 12.3, "RPBE": 13.0, "r²SCAN with spin–orbit coupling": 13.5}, {"member": "PtCu (space group R-3m)", "r²SCAN": 13.4, "PBEsol": 13.0, "RPBE": 13.9, "r²SCAN with spin–orbit coupling": 15.5}, {"member": "Pt7Cu (space group Fm-3m)", "r²SCAN": 15.2, "PBEsol": 13.1, "RPBE": 15.6, "r²SCAN with spin–orbit coupling": 19.5}], "agreement": {"margin": 0.2, "all methods": {"on_each_member's_sign": {"agree": 3, "disagree": 0}, "on_each_pair's_order": {"agree": 2, "disagree": 0, "too_close_to_tell": 1}}, "PBEsol against r²SCAN": {"on_each_member's_sign": {"agree": 3, "disagree": 0}, "on_each_pair's_order": {"agree": 2, "disagree": 0, "too_close_to_tell": 1}, "mean_difference": -0.8, "mean_absolute_difference_as_percent_of_the_mean_size": 6.4, "mean_absolute_difference_in_changes_between_members_as_percent_of_their_mean_size": 73.3}, "RPBE against r²SCAN": {"on_each_member's_sign": {"agree": 3, "disagree": 0}, "on_each_pair's_order": {"agree": 3, "disagree": 0}, "mean_difference": 0.567, "mean_absolute_difference_as_percent_of_the_mean_size": 4.2, "mean_absolute_difference_in_changes_between_members_as_percent_of_their_mean_size": 13.3}, "r²SCAN with spin–orbit coupling against r²SCAN": {"on_each_member's_sign": {"agree": 3, "disagree": 0}, "on_each_pair's_order": {"agree": 3, "disagree": 0}, "mean_difference": 2.57, "mean_absolute_difference_as_percent_of_the_mean_size": 18.9, "mean_absolute_difference_in_changes_between_members_as_percent_of_their_mean_size": 100.0}}}]}